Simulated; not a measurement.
{"formula": "Rb2RhO4", "space_group": "C2/m", "property": "relaxed structure and formation energy", "method": {"name": "r²SCAN", "program": "dft", "known_error": "On oxides and halides in our tests, it missed measured formation enthalpies by 0.07 eV per atom and volumes by 1% on average. Its competing phases and elements may have used any of our builds. Put on one zero, their energies agreed within 0.13 meV per atom in nine of ten, but about one magnetic run in fifty ended in another state."}, "notes": ["A learned potential took the relaxation's first steps, and DFT finished it. No distortion of lower symmetry was looked for, except any that an order of spins or orbitals brings, so the crystal may be unstable against one.", "The hull is built from a list of measured and predicted phases of these elements, in the same method. Most of those were relaxed by a learned potential and then loosely by DFT, which in a few left the potential's cell as it was.", "In our tests the cohesive energies of 22 transition metals missed by 0.4 eV per atom on average, and a compound carries its elements' errors in proportion.", "A label such as Rb1 counts that element's sites, in the structure's order.", "The formation energy is relative to bcc Rb, fcc Rh and O₂ molecules.", "Our list of phases has no other structure of this formula, so none was compared.", "Its gap is called direct or indirect in the zone of the magnetic cell, which is twice as large as the crystal's primitive cell and folds its bands.", "The calculation leaves out spin–orbit coupling, which is strong on Rh, and can change or remove the moments, and with them the order and any gap.", "r²SCAN can choose the wrong magnetic order, or give one to a crystal that really has none."], "caution": "Some of these results are doubtful; see the notes after them.", "structure": {"cell": {"a": 13.025, "b": 6.136, "c": 7.852, "beta": 116.82}, "sites": [["Rb", "4i", 0.0197, 0, 0.2423], ["Rb", "4i", 0.3456, 0, 0.2453], ["Rh", "4i", 0.3217, 0, 0.774], ["O", "4i", 0.1682, 0, 0.6468], ["O", "4i", 0.4065, 0, 0.6487], ["O", "8j", 0.1432, 0.258, 0.0829]], "relaxed_in": "r²SCAN", "before_relaxation": {"source": "a calculated one from the Alexandria database", "space_group": "C2/m", "cell": {"a": 13.128, "b": 6.283, "c": 8.013, "beta": 116.16}, "sites": [["Rb", "4i", 0.0201, 0, 0.2439], ["Rb", "4i", 0.3427, 0, 0.245], ["Rh", "4i", 0.3232, 0, 0.7745], ["O", "4i", 0.1694, 0, 0.6383], ["O", "4i", 0.406, 0, 0.6434], ["O", "8j", 0.142, 0.2635, 0.0786]]}}, "values": {"formation_energy_eV_per_atom": -1.079, "energy_above_hull_meV_per_atom": 94, "cohesive_energy_eV_per_atom": 3.69, "band_gap_eV": 0.29, "gap_is_direct": false, "least_direct_gap_eV": 0.31, "density_g_per_cm3": 4.01, "volume_Å3_per_atom": 20.0, "magnetic_order": "antiferromagnetic", "kind_of_order_is_decided_in_this_method": true, "net_moment_μB_per_formula_unit": 0.0, "dimensions_of_bonding": 3, "is_polar": false, "nearest_neighbours_Å": {"Rh–O": 1.78, "Rb–O": 2.84}, "neighbours": {"Rb1": "8 O at 2.88 to 3.21 Å", "Rb2": "8 O at 2.84 to 3.21 Å", "Rh": "4 O (1 at 1.78 and 3 at 1.79 Å) [RhO₄ tetrahedron, angles 105 to 121°]", "O1": "1 Rh at 1.79 Å and 4 Rb (1 at 2.88, 1 at 2.94 and 2 at 3.21 Å)", "O2": "1 Rh at 1.78 Å and 4 Rb (1 at 2.90, 1 at 2.95 and 2 at 3.21 Å)", "O3": "1 Rh at 1.79 Å and 4 Rb at 2.84 to 3.03 Å"}, "shortest_distances_of_other_pairs_Å": {"Rb–Rh": 3.57, "Rb–Rb": 3.6}, "lowest_mixture_of_other_formulas": [{"formula": "Rb3Rh2O6", "space_group": "R-3", "share_of_atoms": 0.786, "formation_energy_eV_per_atom": -1.237, "structure_is_by_analogy": true}, {"formula": "RbO2", "space_group": "Immm", "share_of_atoms": 0.214, "formation_energy_eV_per_atom": -0.936, "structure_is_by_analogy": true}], "energy_above_that_mixture_meV_per_atom": 94}, "notes_on_the_results": {"notes": ["The relaxed crystal is itself among the listed phases, one from Alexandria.", "Without a U, the gap in r²SCAN of a compound with moments on an open d shell can be several times too narrow."]}, "run_times": {"relaxation_and_ground_state": ["The learned potential PET-MAD, first guess at the structure, which DFT may not use (14 atoms): 13 s on 4 vCPUs (AMD EPYC).", "r²SCAN single point, 2 runs (14 atoms): 17 s (72 k-points, light settings) and 22 s (36 k-points, spin-polarised) on 4 vCPUs (Intel Xeon).", "r²SCAN single point, 19 runs (spin-polarised): from 6 s to 27 s (both of those: 28 atoms, 36 k-points, light settings) on 16 vCPUs, summing to 4.2 min.", "r²SCAN relaxation (14 atoms, 144 k-points, spin-polarised, 6 steps): 30 s on 16 vCPUs (Intel Xeon).", "r²SCAN single point with band energies, 2 runs (28 atoms, 90 k-points, spin-polarised): 89 s (bands at 155 k-points) and 2.1 min (bands at 51 k-points) on 16 vCPUs (Intel Xeon).", "Together these used 2.3 vCPU-hours."]}}